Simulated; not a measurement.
{"formula": "Zr5GaSn3", "space_group": "P6_3/mcm", "property": "surface energy and work function", "of": {"face": "(1 0 -1 1)", "termination": "half a plane of Zr2Ga, with Sn at 0.60 Å beneath it as cut"}, "method": {"name": "r²SCAN on a slab", "program": "dft", "known_error": "In our r²SCAN tests, work functions were 0.2 eV too low on average and up to 0.7 (37 faces of 16 crystals), and five elements' mean surface energies within 21% of measurement; compounds' are untested."}, "notes": ["The surface stress is rough: in our test on one face of a metal, it went from 0.8 to 1.9 N/m with the mesh and the thickness.", "The cut leaves half of one plane on each side, and a face that ends in a whole plane can have very different values.", "The cut breaks 19.2 Zr–Sn (2.99 to 3.14 Å), 16.8 Zr–Zr (2.95 to 3.74 Å), 6.0 Zr–Ga (2.73 Å), 3.6 Sn–Sn (3.52 Å) and 1.2 Ga–Ga (2.95 Å) bonds per nm², for the two new faces together.", "The slab is bare and stoichiometric. A learned potential (PET-OMat) chose its cut and starting positions, from which r²SCAN relaxed it. A reconstruction may have been missed, and no other thickness was tried.", "The values leave out spin–orbit coupling."], "values": {"surface_energy_J_per_m2": 1.76, "work_function_eV": 3.78, "tensile_surface_stress_averaged_over_directions_N_per_m": 1.8, "outer_atoms_move_out_from_slab_middle_A": {"Zr": {"least": -0.4, "greatest": -0.28}, "Ga": -0.07}}, "structure": {"cell": {"a": 8.697, "c": 5.892}, "sites": [["Zr", "4d", "1/3", "2/3", 0], ["Zr", "6g", 0.2647, 0, 0.25], ["Ga", "2b", 0, 0, 0], ["Sn", "6g", 0.6111, 0, 0.25]], "relaxed_in": "r²SCAN", "starting_structure": "a measured one from the Crystallography Open Database", "slab": {"atoms": 108, "thickness_A": 13.9, "surface_cell": {"a": 10.5, "b": 16.17, "gamma": 78.2}}}, "ground_state": {"method": "r²SCAN", "program": "dft", "energy_above_hull_meV_per_atom": 0, "magnetic_order": "none"}, "notes_on_the_results": {"notes": ["Another cut of this face gives 1.74 J/m²."]}, "run_times": {"this_property": ["The learned potential PET-OMat, first guess at the structure, which DFT may not use (18 atoms): 11 s on 4 vCPUs (AMD EPYC).", "The learned potential PET-OMat, screening and relaxations of candidate slabs, 3 runs (at most 112 atoms): from 46 s (1 face) to 2.2 min (11 faces) on 16 vCPUs, summing to 4.5 min.", "r²SCAN relaxation in a fixed cell, 6 runs (cell with vacuum): from 34 s (36 atoms, 25 k-points, 5 steps) to 5.4 min (108 atoms, 12 k-points, 6 steps) on 16 vCPUs (AMD EPYC), summing to 15 min.", "r²SCAN single point, 10 runs: from 12 s (18 atoms, 539 k-points) to 5.6 min (108 atoms, 24 k-points, cell with vacuum) on 16 vCPUs (AMD EPYC), summing to 19 min.", "Together these used 10 vCPU-hours.", "These runs were for 6 cuts of its faces together."]}}